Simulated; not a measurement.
{"formula": "Ba2LaGaSe5", "space_group": "P-1", "property": "band gap under pressure", "method": {"name": "r²SCAN+rVV10, from cells of slightly less and more volume with the shape and atoms relaxed, at 0 K", "program": "dft", "known_error": "In our tests of r²SCAN on nine mostly stiff crystals without moments, the gap's dE/d ln V was on average 1.0 eV from the measured one and its dE/dP 7 meV per GPa, though a soft crystal's error per GPa can be many times that."}, "notes": ["The remaining notes are on the crystal's structure and ground state.", "The gap in r²SCAN+rVV10 is typically 20 to 30% too narrow, by our tests."], "caution": "The crystal's structure or ground state is in some doubt; see the notes after the results.", "structure": {"cell": {"a": 7.316, "b": 8.922, "c": 9.604, "alpha": 103.99, "beta": 102.88, "gamma": 107.94}, "sites": [["Ba", "2i", 0.1353, 0.4789, 0.2997], ["Ba", "2i", 0.1652, 0.9931, 0.298], ["La", "2i", 0.4962, 0.2338, 0.9959], ["Ga", "2i", 0.3006, 0.3687, 0.6837], ["Se", "2i", 0.0154, 0.7641, 0.51], ["Se", "2i", 0.1899, 0.9046, 0.9431], ["Se", "2i", 0.1958, 0.4018, 0.9154], ["Se", "2i", 0.479, 0.6437, 0.6794], ["Se", "2i", 0.488, 0.1878, 0.6737]], "relaxed_in": "r²SCAN+rVV10", "starting_structure": "a guess, made by putting other elements into another crystal's structure, and relaxing or resizing it with learned potentials"}, "values": {"gap_slope_with_pressure_meV_per_GPa": -76.3, "gap_slope_with_log_volume_eV": 2.73, "least_direct_gap_slope_with_log_volume_eV": 2.63, "hydrostatic_bulk_modulus_GPa": 35.8}, "ground_state": {"method": "r²SCAN+rVV10", "program": "dft", "energy_above_hull_meV_per_atom": 8, "band_gap_eV": 2.13, "magnetic_order": "none"}, "notes_on_the_results": {"notes": ["With 2% less and more volume (steps of 0.02 in ln V), and the shape and atoms relaxed, the pressure changes by +0.75 and −0.68 GPa, which is a bulk modulus of 35.8 GPa. Each 1% of volume changes a by 0.42%, b by 0.24% and c by 0.37%, and the angles too.", "The r²SCAN+rVV10 gap changes by −56 meV when squeezed and by +53 meV when stretched, so dE/d ln V is 2.73 eV and dE/dP is −76.3 meV per GPa.", "The least direct gap changes by −55 meV when squeezed and by +50 meV when stretched, so its dE/d ln V is 2.63 eV and its dE/dP is −73.6 meV per GPa.", "The remaining notes are on the crystal's structure and ground state.", "The crystal lies 8 meV per atom above another structure of this formula, one from OQMD in space group Pnma."]}, "run_times": {"this_property": ["r²SCAN+rVV10 relaxation in a fixed cell, 11 runs (18 atoms, 80 k-points): from 40 s (3 steps) to 72 s (5 steps) on 16 vCPUs (AMD EPYC), summing to 10 min.", "r²SCAN+rVV10 single point with band energies, 3 runs (18 atoms, bands at 66 k-points): from 22 s (24 k-points) to 25 s (18 k-points) on 16 vCPUs (AMD EPYC), summing to 71 s.", "Together these used 3.1 vCPU-hours."]}}